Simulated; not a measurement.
{"formula": "LaAcO2Te", "space_group": "I4mm", "property": "lattice thermal conductivity", "of": {"temperature_K": 300}, "method": {"name": "the phonons' Boltzmann equation with three-phonon, four-phonon and isotope scattering, and wave-like tunnelling between branches, on forces from r²SCAN", "program": "The DFT code, phono3py 4.13 and FourPhonon 1.3, with our own scripts for the force constants", "known_error": "In our test of r²SCAN near 300 K on 44 crystals that are bonded in three dimensions, it lay typically 13% above single crystals' measured values and 50% above polycrystals', and one in ten was off by a factor of 2."}, "notes": ["La and Ac are ordered here on sites with like surroundings, over which a real sample may mix them at random. The conductivity is the ordered model's. Scattering by disorder is left out, so the disordered alloy's may be several times lower, above all where it mixes unlike masses.", "The conductivity is a mean over directions, for the perfect lattice as it is at 0 K, whether or not that survives to this temperature.", "The force constants were fitted to the forces in 138 randomly displaced supercells, with Born charges found by perturbation theory with r²SCAN.", "The strongest bonds set the cubic forces' share, which says little of a loosely held atom.", "The carriers' medians are weighted by the heat that each mode carries, and that of the free path needn't be the product of the other two. These medians follow whichever modes still carry the heat, so more scattering can raise them.", "The carriers' speed along a direction is only its part that way, and the figures that name no direction are of the mean.", "Branches are counted from the lowest at each wavevector.", "The phonons' mesh has 2,890 wavevectors, and a listed mode's share of the heat is that of all its equivalent wavevectors together. The modes nearest Γ also stand for the longer waves that the mesh misses, so their shares, and those of the lowest frequencies, depend on the mesh.", "Tunnelling between branches is in the conductivity, and is left out of the shares of the heat and of the medians.", "The grains' walls are taken to scatter every phonon. The values by axis within one grain include tunnelling.", "Ac is taken as one isotope, and the defects that radioactive decay leaves in a real crystal, which lower its conductivity, are left out.", "Wavevectors q are in the reciprocal axes of the conventional cell.", "The vibrations are calculated without spin–orbit coupling, which can shift them with such heavy atoms.", "The remaining notes are on the crystal's structure and ground state.", "The gap in r²SCAN is typically 20 to 30% too narrow, by our tests.", "With spin–orbit coupling a gap in r²SCAN is usually too narrow, so it needn't be nearer the real one than the gap without."], "caution": "Some of these results are doubtful; see the notes after them.", "structure": {"cell": {"a": 4.194, "c": 13.407}, "sites": [["La", "2a", 0, 0, 0], ["Ac", "2a", 0, 0, 0.3165], ["O", "4b", 0, 0.5, 0.4134], ["Te", "2a", 0, 0, 0.6572]], "relaxed_in": "r²SCAN", "starting_structure": "a calculated one from the Alexandria database"}, "values": {"conductivity_W_per_m_K": 6.5, "conductivity_by_axis_W_per_m_K": {"a": 8.3, "b": 8.3, "c": 3.1}, "isotopically_pure_conductivity_W_per_m_K": 6.6, "conductivity_in_100_nm_grains_W_per_m_K": 4.7, "conductivity_by_axis_within_one_100_nm_grain_W_per_m_K": {"a": 6.1, "b": 6.1, "c": 1.8}, "frequency_below_which_heat_is_carried_in_100_nm_grains_cm-1": {"50%": 69, "90%": 327}, "percent_of_heat_by_the_lowest_three_branches_in_100_nm_grains": 62, "lattice_thermal_diffusivity_mm2_per_s": 4.1, "isochoric_heat_capacity_MJ_per_m3_K": 1.58, "heat_carriers": {"median_free_path_nm": 28, "median_speed_km_per_s": 2.0, "median_lifetime_ps": 14, "percent_of_heat_capacity_that_carries_half_the_heat": 4.3}, "heat_carriers_along_the_best_direction": {"median_speed_km_per_s": 1.5, "median_lifetime_ps": 13, "percent_of_heat_capacity_that_carries_half_the_heat": 3.9}, "heat_carriers_along_the_worst_direction": {"median_speed_km_per_s": 1.6, "median_lifetime_ps": 29, "percent_of_heat_capacity_that_carries_half_the_heat": 0.44}, "frequency_below_which_heat_is_carried_cm-1": {"50%": 58, "90%": 305}, "percent_of_heat_by_frequency_cm-1": {"0 to 50": 38, "50 to 100": 42, "100 to 150": 6, "150 to 200": 1, "200 to 250": 0, "250 to 300": 2, "300 to 350": 6, "over 350": 4}, "percent_of_heat_by_branch": {"1": 16, "2": 34, "3": 20, "4": 5, "5": 3, "6": 2, "7 to 15": 19}, "modes_that_carry_the_most_heat": [{"branch": 3, "at": "q = (1/17, 0, 0)", "equivalent_wavevectors": 4, "frequency_cm-1": 20, "speed_km_per_s": 4.3, "lifetime_ps": 120, "percent_of_heat": 3.0}, {"branch": 2, "at": "q = (1/17, 0, 1/5)", "equivalent_wavevectors": 8, "frequency_cm-1": 16, "speed_km_per_s": 2.3, "lifetime_ps": 190, "percent_of_heat": 2.6}, {"branch": 2, "at": "q = (1/17, 1/17, 0)", "equivalent_wavevectors": 4, "frequency_cm-1": 18, "speed_km_per_s": 2.6, "lifetime_ps": 220, "percent_of_heat": 1.9}, {"branch": 2, "at": "q = (2/17, 0, 2/5)", "equivalent_wavevectors": 8, "frequency_cm-1": 31, "speed_km_per_s": 2.2, "lifetime_ps": 120, "percent_of_heat": 1.0}, {"branch": 3, "at": "q = (1/17, 1/17, 0)", "equivalent_wavevectors": 4, "frequency_cm-1": 28, "speed_km_per_s": 4.0, "lifetime_ps": 49, "percent_of_heat": 1.0}, {"branch": 2, "at": "q = (1/17, 0, 0)", "equivalent_wavevectors": 4, "frequency_cm-1": 12, "speed_km_per_s": 2.5, "lifetime_ps": 110, "percent_of_heat": 1.0}, {"branch": 3, "at": "q = (2/17, 1/17, 1/5)", "equivalent_wavevectors": 16, "frequency_cm-1": 45, "speed_km_per_s": 3.5, "lifetime_ps": 20, "percent_of_heat": 1.0}, {"branch": 3, "at": "q = (0, 0, 1/5)", "equivalent_wavevectors": 2, "frequency_cm-1": 18, "speed_km_per_s": 3.7, "lifetime_ps": 84, "percent_of_heat": 0.9}], "heat_capacity_weighted_anharmonic_linewidth_percent_of_frequency": 1.5, "cubic_forces_at_classical_thermal_displacements_percent_of_harmonic": 15, "four_phonon_percent_of_heat_carrying_phonons_scattering": 11, "tunnelling_percent_of_conductivity": 2}, "ground_state": {"method": "r²SCAN", "program": "dft", "energy_above_hull_meV_per_atom": 6, "magnetic_order": "none"}, "notes_on_the_results": {"notes": ["The conductivity would be 17% higher without four-phonon scattering, and 6% lower in the relaxation-time approximation.", "Our own correction for the longest sound waves, which phono3py's mesh samples poorly, gives 5% of the conductivity.", "By the fitted force constants, the lowest optical mode at Γ is 70 cm⁻¹, moving the atoms mostly perpendicular to c, with 76% of its kinetic energy on Te and 14% on Ac; and the lowest mode of the waves that double the cell, at the zone-boundary point q = (0, 0, 1), is 29 cm⁻¹, moving the atoms mostly perpendicular to c, with 57% of its kinetic energy on Ac and 34% on La. Under 40 cm⁻¹ the fit can be off by tens of cm⁻¹, and can hide a weak instability. A mode can be low because its atoms are heavy, so these shares needn't show which atom is held most loosely.", "A separate calculation of its harmonic spectrum, by frozen waves, found no imaginary mode at its own wavevectors."]}, "run_times": {"this_property": ["Drawing of randomly displaced supercells: 1 s on 4 vCPUs (AMD EPYC).", "r²SCAN single point, 142 runs: from 21 s (20 atoms, 4 k-points) to 97 s (30 atoms, 12 k-points) on 4 vCPUs (Intel Xeon), summing to 1.8 h.", "r²SCAN DFPT permittivity and Born charges with their ground state (5 atoms, 147 k-points, 256-point k-mesh for the field's response in a reduced basis, 1,872-point k-mesh for the sum of the electric susceptibility): 6.2 min on 4 vCPUs (Intel Xeon).", "phono3py and FourPhonon, phonon Boltzmann transport with three-phonon scattering and randomly sampled four-phonon processes, after a fit of force constants to given forces (5 atoms, 2,890 three-phonon q-points): 2.5 min on 16 vCPUs (AMD EPYC).", "Together these used 8.2 vCPU-hours."]}}